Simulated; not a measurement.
{"formula": "RbLiCmO3", "space_group": "Cmcm", "property": "band gap", "method": {"name": "HSE06, without phonons or spin–orbit coupling", "program": "dft", "known_error": "We have no test on such magnets, and in our tests on four magnetic dioxides of actinides HSE06 missed the measured gap by 0.3 eV on average."}, "notes": ["The least direct gap is taken within one spin.", "HSE06's band edges were sought on its k-mesh, at points where the ground state's bands lie at or near their edges, and where its own levels pointed to a narrower gap. So a place that symmetry doesn't fix is usually taken from those bands, and is only rough.", "HSE06 with spin–orbit coupling isn't set up here for magnets.", "Coordinates of k are in the reciprocal axes of the conventional cell.", "The remaining notes are on the crystal's structure and ground state.", "Nearly all the compounds of Cm from which the hull is built are copies of like elements' compounds, so a missing competing phase is likelier than usual.", "A partly filled 5f shell has several states in r²SCAN, and a calculation can end in one that is up to 0.1 eV per atom above the lowest, with another gap and another ranking of the magnetic orders.", "The ground state's moments on curium are the spins alone, without the orbital moments that spin–orbit coupling brings. The real moments on curium, and their order, may be quite different, or they may vanish.", "r²SCAN can choose the wrong magnetic order in a metal."], "caution": "The crystal's structure or ground state is in some doubt; see the notes after the results.", "structure": {"cell": {"a": 3.526, "b": 12.184, "c": 8.982}, "sites": [["Rb", "4c", 0, 0.2666, 0.25], ["Li", "4c", 0, 0.5422, 0.25], ["Cm", "4a", 0, 0, 0], ["O", "4c", 0, 0.9665, 0.25], ["O", "8f", 0, 0.393, 0.5559]], "relaxed_in": "r²SCAN", "starting_structure": "a guess, made by putting other elements into another crystal's structure, with its cell estimated from like compounds, by learned potentials and a fit to DFT's volumes"}, "values": {"band_gap_eV": 0.69, "gap_type": "indirect", "valence_top_at": "Γ", "conduction_bottom_at": "near k = (0.49, 0.48, 0.36)", "least_direct_gap_eV": 1.01, "least_direct_gap_at": "zone-boundary point k = (0.5, 0.5, 0)", "band_gap_with_spin_orbit_eV": null}, "ground_state": {"method": "r²SCAN", "program": "dft", "energy_above_hull_meV_per_atom": 0, "band_gap_eV": 0.0, "band_gap_with_spin_orbit_eV": 0.0, "magnetic_order": "ferromagnetic", "kind_of_order_is_decided_in_this_method": false}, "notes_on_the_results": {"notes": ["Both edges belong to the majority spin.", "The structure was relaxed as a metal's, since r²SCAN leaves it no gap.", "The remaining notes are on the crystal's structure and ground state.", "The magnetic order is undecided, since an order that lay near or below parallel spins in rougher runs has no final run on this structure.", "The gap depends on the magnetic order: on the k-points of the final runs in r²SCAN, an order with opposed spins at +7.0 meV per Cm has a gap of about 0.4 eV, where the given order has none.", "A distortion to a lower symmetry strains the crystal by up to 1.3% and shifts atoms by up to 0.08 Å, which is averaged out in the structure that is given.", "r²SCAN puts the filled 5f levels of curium too high and the empty ones too low, which can close a gap, and then makes its magnetic order unreliable. Such salts are usually insulators, so the real crystal may well have a gap."]}, "run_times": {"this_property": ["HSE06 single point with band energies, 2 runs (12 atoms, 105 k-points, bands at 9 k-points, spin-polarised): 9.9 to 11 min each on 16 vCPUs (Intel Xeon).", "PBEsol+U single point, 2 runs (12 atoms, 20 k-points, spin-polarised): 13 s each on 4 vCPUs (Intel Xeon).", "PBEsol+U search for the lowest filling of the orbitals (12 atoms, 20 k-points, spin-polarised, light settings): 10 s on 4 vCPUs (Intel Xeon).", "Together these used 5.5 vCPU-hours."]}}